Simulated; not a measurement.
{"formula": "ThTeSeI2", "space_group": "C2/m", "property": "one free layer's structure and bands, and the energy to peel it off the crystal", "method": {"name": "r²SCAN+rVV10, with HSE06 for the gap that is marked so", "program": "dft", "known_error": "In our tests its exfoliation energies lay within the wide scatter of measurements for three crystals and 35% under the one measurement for a fourth, the gaps of 11 monolayers were on average a fifth narrower than tunnelling spectra give on a substrate (which itself narrows them), and the ionisation energies of three dichalcogenides were within 0.15 eV of the usual values on a substrate, so that with the narrow gaps their affinities came out 0.4 to 0.6 eV too large, while wide-gap BN's ionisation energy was 1.5 eV too small. Those tests were all without HSE06."}, "notes": ["Here k is in the reciprocal vectors of the layer's cell.", "The layer's other figures leave out spin–orbit coupling.", "The shortest contact between the crystal's layers is Se–Se.", "The layer was relaxed with about 14 Å of vacuum between its images, keeping its symmetry, and wasn't tested for distortions or unstable vibrations. Its cell is converged to about 0.3% by its stress, with any steps made between relaxations in fixed cells.", "The space group and the ground state are the bulk crystal's, as are the sizes of the errors in the later notes, though their warnings about the method hold for the layer too.", "The remaining notes are on the crystal's structure and ground state.", "The gap in r²SCAN+rVV10 is typically 20 to 30% too narrow, by our tests.", "With spin–orbit coupling a gap in r²SCAN+rVV10 is usually too narrow, so it needn't be nearer the real one than the gap without."], "caution": "Some of these results are doubtful; see the notes after them.", "structure": {"free_layer": {"layer_group_in_its_standard_setting": "c2/m11", "cell": {"a": 7.748, "b": 8.018, "gamma": 118.89}, "columns": ["element", "x", "y", "height_Å"], "atoms": [["Th", 0.1431, 0.2863, 0.0], ["Th", 0.8569, 0.7137, 0.0], ["Te", 0.2958, 0.0, -0.973], ["Te", 0.7042, 0.0, 0.973], ["Se", 0.0069, 0.0, -2.182], ["Se", 0.9931, 0.0, 2.182], ["I", 0.4779, 0.5866, -1.902], ["I", 0.8913, 0.4134, -1.902], ["I", 0.1087, 0.5866, 1.902], ["I", 0.5221, 0.4134, 1.902]], "relaxed_in": "r²SCAN+rVV10"}, "bulk_crystal": {"cell": {"a": 7.71, "b": 14.169, "c": 7.565, "beta": 111.61}, "sites": [["Th", "4g", 0, 0.1411, 0], ["Te", "4i", 0.3496, 0, 0.1724], ["Se", "4i", 0.0949, 0, 0.3111], ["I", "8j", 0.2364, 0.2008, 0.7441]], "relaxed_in": "r²SCAN+rVV10", "starting_structure": "a calculated one, made by putting other elements into a structure from the Materials Project or the Crystallography Open Database and relaxing it with the learned potential PET-OMat"}}, "values": {"exfoliation_energy_meV_per_Å2": 12.9, "exfoliation_energy_meV_per_atom": 70, "layer_band_gap_eV": 1.83, "layer_gap_is_direct": null, "layer_least_direct_gap_eV": 1.87, "layer_least_direct_gap_at": "a point near k = (0.5, −0.25)", "layer_band_gap_hse06_eV": 2.39, "layer_band_gap_with_spin_orbit_eV": 1.75, "layer_ionisation_energy_eV": 5.97, "layer_electron_affinity_eV": 4.14, "layer_magnetic_order": "none", "layer_thickness_between_outermost_nuclei_Å": 4.36, "layer_strain_when_freed_percent": {"least": -0.9, "greatest": 0.5}, "layer_spacing_in_the_crystal_Å": 7.03, "shortest_contact_between_layers_Å": 3.66}, "ground_state": {"method": "r²SCAN+rVV10", "program": "dft", "energy_above_hull_meV_per_atom": 60, "magnetic_order": "none"}, "notes_on_the_results": {"notes": ["The layer's gap comes out indirect, with its valence top at a point near k = (0.31, 0.04) and its conduction bottom at a point near k = (0.53, −0.27), but by under 0.1 eV, too little for the method to settle.", "In HSE06, by the DFT code, at the same positions and without spin–orbit coupling, the layer's gap is 2.39 eV, direct or nearly so. The crystal's gap in HSE06 is 2.12 eV.", "In the DFT code's r²SCAN+rVV10, the layer's gap is 1.75 eV with spin–orbit coupling and 1.83 eV without."]}, "run_times": {"this_property": ["r²SCAN+rVV10 single point, 11 runs (10 atoms): from 14 s to 29 s (both of those: 36 k-points) on 4 vCPUs (Intel Xeon), summing to 3.6 min.", "r²SCAN+rVV10 relaxation in a fixed cell, 4 runs (10 atoms, 9 k-points, cell with vacuum): from 10 s (5 steps) to 29 s (4 steps) on 16 vCPUs (Intel Xeon), summing to 84 s.", "r²SCAN+rVV10 single point with band energies, 6 runs (10 atoms, 9 k-points, cell with vacuum): from 13 s (bands at 28 k-points) to 34 s (bands at 62 k-points) on 16 vCPUs (Intel Xeon), summing to 2.2 min.", "HSE06 single point with band energies (10 atoms, 9 k-points, bands at 4 k-points, cell with vacuum): 28 s on 32 vCPUs (Intel Xeon).", "HSE06 single point with band energies (10 atoms, 3×3×3 k-mesh, bands at 5 k-points): 32 s on 16 vCPUs (Intel Xeon).", "r²SCAN+rVV10+SOC single point with band energies (10 atoms, 9 k-points, bands at 14 k-points, cell with vacuum): 29 s on 16 vCPUs (Intel Xeon).", "Together these used 1.7 vCPU-hours."]}}